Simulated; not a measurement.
{"formula": "MnF2", "space_group": "P4_2/mnm", "property": "the elastic constants, and the bulk, shear and Young's moduli", "method": {"name": "small strains, starting from the crystal as relaxed in r²SCAN", "program": "our DFT code", "run_in": "r²SCAN", "as_run": ["Our DFT code strained the relaxed crystal, in r²SCAN."], "in_general": "The cell is strained slightly along each independent direction, its atoms are relaxed, and the elastic constants are read from the stresses, in the ground state's own method and magnetic order. The moduli are Hill's means for a dense polycrystal at 0 K. They say how a perfect crystal gives at first, and nothing of when it yields or breaks. Our DFT code, VASP or ABINIT gives the forces and stresses, and our own scripts fit the constants to them. Outside our DFT code they also relax the atoms, and they correct VASP's stress for its cutoff."}, "notes": ["Our DFT code strained the relaxed crystal, in r²SCAN."], "caution": "Some of these results are doubtful; see the notes after them.", "structure": {"cell": {"a": 4.867, "c": 3.294}, "sites": [["Mn", "2a", 0, 0, 0], ["F", "4f", 0.3038, 0.3038, 0]], "relaxed_in": "r²SCAN", "starting_structure": "a measured one from the Crystallography Open Database"}, "values": {"bulk_modulus_in_GPa": 98, "shear_modulus_in_GPa": 29, "Young's_modulus_in_GPa": 80}, "notes_on_the_results": {"notes": ["Elastic constants in GPa (atoms relaxed under strains of about 1%, x along a and y in the plane of a and b): C₁₁ = 110, C₁₂ = 89.8, C₁₃ = 80.1, C₃₃ = 169, C₄₄ = 28.2, C₆₆ = 72.3.", "A polycrystal, by Hill's mean: bulk modulus 97.5 GPa, shear modulus 29.3 GPa, Young's modulus 79.8 GPa, Poisson's ratio 0.36. The crystal is so anisotropic that the mean is only a rough guide, since Reuss's and Voigt's bounds put the shear modulus between 23.5 and 35.0 GPa."]}, "run_times": {"this_calculation": ["Our DFT code, r²SCAN relaxation in a fixed cell for the elastic constants, 2 runs (6 atoms, 216 k-points, spin-polarised, 3 steps): 19 to 47 s each on 16 vCPUs (Intel Xeon).", "Our DFT code, r²SCAN relaxation in a fixed cell for the elastic constants, 3 runs (6 atoms, 216 k-points, spin-polarised): from 22 s (1 step) to 47 s (4 steps) on 4 vCPUs (Intel Xeon), summing to 1.9 min.", "Together these used 25 vCPU-minutes."]}}